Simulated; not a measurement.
{"compound": "Al2(dmae)2(Me)4", "formula": "C12H32Al2N2O2", "g_per_mol": 290.4, "ligands_with_charges_guessed_from_their_bond_lengths": {"dmae": "CN(C)CC[O-], bound by 1 N and 1 O to 2 metal atoms in the start", "Me": "[CH3-], bound by 1 C in the start"}, "crystal": "This packing is hypothetical. The start is the measured structure of In2(dmae)2(Me)4 (at 150 K, Basharat et al., 2007, doi:10.1021/ic701372b; COD 4339026), with its In replaced by Al. A real crystal of the compound, if there is one, may pack or join in another way, which would probably make it less volatile. As it's used here, it's in Pccn and is made of molecules, with 4 C12H32Al2N2O2 in a primitive cell.", "method": "Plane-wave PAW DFT in VASP 6.6.1, at 520 eV, without spin–orbit coupling. rev-vdW-DF2 relaxed the crystal, with its cell and in its starting symmetry unless a mode at Γ proved clearly unstable, and the free molecule. r²SCAN-D4, r²SCAN+rVV10 and, in all but the dearest crystals, PBE0-D4 are single points on those structures. The compound is taken to stay this crystal and to evaporate whole: melting, other crystal forms, the loss of a ligand and decomposition weren't calculated, so a value doesn't show that it can be sublimed. Each molecule is in a cube that keeps it over 9 Å from its images, with a dipole correction. The crystal's k-mesh is 2×2×1 for its energies, in a primitive cell of 10.1×11.4×14.7 Å, and repeats over at least 10.5 Å for its relaxation. PBE0's exact exchange is cut off at 7 Å in both phases. No other size of molecule was tried in the vapour. Every method shares rev-vdW-DF2's harmonic vibrations. The crystal has no thermal expansion or disorder, which overstates the entropy of sublimation and the pressure. The gas is ideal, with one conformer and any mirror image. Above its melting point the real pressure is the liquid's, which is lower. The vibrations come from finite differences, of 0.015 Å in the gas and 0.015 Å in the crystal, in a cell of 400 atoms at one k-point, with Phonopy and no dipole–dipole correction. Imaginary modes count as real, and none as under 8 cm⁻¹. By our own approximation, each group that can turn has a weak further spring, so that its entropy tends to a free rotor's and doesn't grow without limit.", "known_errors": ["In a check against measurements, rev-vdW-DF2 met our marks for enthalpies and temperatures, but missed our mark for changes between like compounds. They're mostly halides, carbonyls, cyclopentadienyls and β-diketonates, with no amide or alkoxide. Some vibrations, single points and gases' shapes were redone after its first scores.", "On 69 measured crystals the enthalpy's mean error was 13% in rev-vdW-DF2, 13% in r²SCAN-D4, 19% in r²SCAN+rVV10 and 11% in PBE0-D4, with biases of +8%, +3%, +17% and +3%. Part of that is the measurements', as two of one compound differ by 13% on average, in the 39 that have several. In rev-vdW-DF2 the change between 92 like pairs was off by 14 kJ/mol (81% of its mean size), with the right sign in 40 of the 53 changes of 10 kJ/mol or more.", "On 29, the kelvins at which a measured pressure is reached were off by 8%, 12%, 8% and 12%, in that order of methods, and the pressures by a mean 1.0, 1.6, 1.0 and 1.7 powers of ten. For the 16 metal-organics, hypothetical packings included, log10 of the calculated pressure over the measured one averaged +1.2, +1.9, +0.1 and +2.4, and 9 M(acac)3's entropies of sublimation were 12 to 20% too high, which r²SCAN+rVV10's high enthalpies offset.", "Hypothetical packings were off by 24% in 25 enthalpies and 15% in 6 temperatures, in rev-vdW-DF2. The worst temperature, ZrBr4's, was off by -44%.", "A second DFT program, our DFT code, repeated 44 early crystals' static energies on the same structures. It differed by a mean 1.5% in r²SCAN+rVV10, but was always lower in rev-vdW-DF2: by 4 to 7% for compounds with carbon, and by up to 18% for halides.", "In small crystals, 680 eV (six tested) or finer grids (five) moved the static energies by 0.6% at most. Another 3 Å on the least vacuum and the mesh's least repeat (eleven) moved them by up to 0.3%, or 2% in SbI3. A larger cell for the vibrations moved six crystals' entropies by up to 1.6%, and their lowest optical modes by up to 7%, but in 39 whose first cell had forces of over 0.04 eV/Å it moved the entropy by up to 6%, and in 17 of those a low mode by 10 to 58%. ", "For a random 30 early molecules of over 35 atoms, a longer search of the gas's shapes, from another seed, gained at most 0.6 kJ/mol (0.3% of the static energy). "], "spin": {"net_unpaired_electrons": "0", "about": "No other spin of the crystal's own molecule was calculated. The monomer's spin was chosen separately."}, "sublimation": [{"change": "Al2(dmae)2(Me)4, crystal → Al2(dmae)2(Me)4, gas", "static_energy_kJ_per_mol": {"rev-vdW-DF2": 123.7, "r²SCAN-D4": 112.0, "r²SCAN+rVV10": 126.5, "PBE0-D4": 105.1, "range": "21.4 kJ/mol, 18% of their mean size"}, "enthalpy_at_298_K_kJ_per_mol": {"rev-vdW-DF2": 119.0, "r²SCAN-D4": 107.2, "r²SCAN+rVV10": 121.8, "PBE0-D4": 100.4, "range": "21.4 kJ/mol, 19% of their mean size"}, "entropy_at_298_K_and_1_bar_J_per_mol_K": 237, "zero_point_change_kJ_per_mol": -3.9}, {"change": "1/2 Al2(dmae)2(Me)4, crystal → AlC6H16NO (the monomer), gas", "static_energy_kJ_per_mol": {"rev-vdW-DF2": 132.7, "r²SCAN-D4": 131.3, "r²SCAN+rVV10": 140.1, "PBE0-D4": 126.1, "range": "14.0 kJ/mol, 11% of their mean size"}, "enthalpy_at_298_K_kJ_per_mol": {"rev-vdW-DF2": 126.8, "r²SCAN-D4": 125.4, "r²SCAN+rVV10": 134.2, "PBE0-D4": 120.2, "range": "14.0 kJ/mol, 11% of their mean size"}, "entropy_at_298_K_and_1_bar_J_per_mol_K": 218, "zero_point_change_kJ_per_mol": -5.7}], "vapour_pressure_over_the_crystal": {"°C": [25, 75, 125, 175], "log10_Pa": {"r²SCAN-D4": [-1.4, 1.3, 3.3, 4.8], "r²SCAN+rVV10": [-4.0, -0.9, 1.4, 3.1], "PBE0-D4": [-0.2, 2.3, 4.2, 5.6]}, "K_at_which_it_is_133_Pa_(1_Torr)": {"rev-vdW-DF2": 408, "r²SCAN-D4": 367, "r²SCAN+rVV10": 418, "PBE0-D4": 344, "range": "74 K, 19% of their mean size"}, "share_of_the_molecules_there": {"Al2(dmae)2(Me)4": {"rev-vdW-DF2": 0.99, "r²SCAN-D4": 1.0, "r²SCAN+rVV10": 1.0, "PBE0-D4": 1.0}, "AlC6H16NO (the monomer)": {"rev-vdW-DF2": 0.01, "r²SCAN-D4": 0.00027, "r²SCAN+rVV10": 0.0029, "PBE0-D4": 0.0001}}}, "parts_of_the_first_static_energy_kJ_per_mol": {"parting_the_rigid_molecules_in_rev-vdW-DF2": 126.3, "their_relaxing_in_the_gas_in_rev-vdW-DF2": -2.6, "the_D4_term_of_r²SCAN-D4": 68.9, "the_D4_term_of_PBE0-D4": 107.7}, "in_rev-vdW-DF2": {"mean_bonds_Å": {"relaxed_crystal": {"Al–O": 1.91, "Al–C": 1.996, "Al–N": 2.273}, "gas": {"Al–O": 1.908, "Al–C": 1.992, "Al–N": 2.31}}, "crystal": {"density_g_per_cm3": 1.135, "short_contacts_between_molecules_Å": {"H···H": 2.2, "C···H": 2.9, "C···C": 3.74}, "lowest_optical_modes_at_Γ_cm-1": "27 29 31 37 37 40 41 42 43 46 47 51", "space_group": "Pccn", "hall_symbol": "-P 2ab 2ac", "cell_Å_and_degrees": [11.41, 14.743, 10.106, 90.0, 90.0, 90.0], "fractional_sites": "Al 0.5696 0.4648 0.3823; O 0.4358 0.4406 0.4820; N 0.4917 0.3458 0.2697; C 0.3621 0.3650 0.4602; C 0.4077 0.3778 0.1689; C 0.5791 0.2858 0.2069; C 0.4295 0.2969 0.3763; C 0.5711 0.5460 0.2244; C 0.7172 0.4011 0.4335; H 0.2798 0.3867 0.4114; H 0.3377 0.3332 0.5555; H 0.3557 0.3200 0.1301; H 0.4552 0.4093 0.0864; H 0.3476 0.4284 0.2111; H 0.6405 0.2608 0.2823; H 0.6282 0.3242 0.1317; H 0.5366 0.2266 0.1596; H 0.4966 0.2629 0.4372; H 0.3709 0.2437 0.3358; H 0.4843 0.5747 0.1997; H 0.6041 0.5122 0.1341; H 0.6298 0.6044 0.2425; H 0.7683 0.4432 0.5034; H 0.7751 0.3873 0.3480; H 0.7021 0.3353 0.4835"}, "gas": {"Al2(dmae)2(Me)4": {"search": "The learned potential OrbMol-v2 relaxed 16 shaken starts, with any groups turned, and no other isomer tried. DFT relaxed the shape that it has in the crystal's start, and the potential's lowest. They ended within 0.3 kJ/mol.", "ligand_atoms_at_bonding_distance": "Al has 2 C and 1 N and 2 O (×2)", "dipole_D": 0.0, "symmetry_within_0.3_Å": {"symmetry_number": 1}, "lowest_modes_cm-1": "18 37 48 76 87 93 108 119 127 132 140 144", "structure_Å": "Al 0.761 -1.219 0.479; Al -0.761 1.219 -0.479; O 0.479 -0.170 -1.044; O -0.479 0.170 1.044; N 2.208 -2.152 -1.060; N -2.208 2.152 1.060; C 0.960 -0.487 -2.335; C -0.960 0.487 2.335; C 3.482 -1.411 -1.081; C 2.471 -3.583 -0.854; C -3.482 1.411 1.081; C -2.471 3.583 0.854; C 1.453 -1.930 -2.308; C -1.453 1.930 2.308; C 2.211 -0.882 1.802; C -0.388 -2.836 0.655; C -2.211 0.882 -1.802; C 0.388 2.836 -0.655; H 1.770 0.211 -2.622; H 0.156 -0.384 -3.085; H -1.770 -0.211 2.622; H -0.156 0.384 3.085; H 4.095 -1.705 -1.957; H 4.041 -1.627 -0.163; H 3.294 -0.330 -1.118; H 1.525 -4.138 -0.873; H 2.943 -3.728 0.129; H 3.145 -3.986 -1.636; H -4.095 1.705 1.957; H -4.041 1.627 0.163; H -3.294 0.330 1.118; H -1.525 4.138 0.873; H -2.943 3.728 -0.129; H -3.145 3.986 1.636; H 0.588 -2.612 -2.292; H 2.066 -2.163 -3.204; H -0.588 2.612 2.292; H -2.066 2.163 3.204; H 2.783 0.040 1.591; H 2.945 -1.704 1.882; H 1.792 -0.758 2.817; H -1.211 -2.637 1.366; H 0.141 -3.725 1.040; H -0.876 -3.139 -0.290; H -2.783 -0.040 -1.591; H -2.945 1.704 -1.882; H -1.792 0.758 -2.817; H 1.211 2.637 -1.366; H -0.141 3.725 -1.040; H 0.876 3.139 0.290"}, "AlC6H16NO (the monomer)": {"search": "The learned potential OrbMol-v2 relaxed 24 shaken starts, with its groups turned and its ligands swung about the metal. DFT relaxed the shape that it has in the crystal's start, and the potential's lowest. They ended within 0.3 kJ/mol.", "net_unpaired_electrons": 0, "ligand_atoms_at_bonding_distance": "Al has 2 C and 1 N and 1 O", "dipole_D": 5.1, "symmetry_within_0.3_Å": {"symmetry_number": 1, "is_chiral": true}, "lowest_modes_cm-1": "56 97 121 127 148 154 177 220 229 239 272 282", "structure_Å": "Al 0.846 0.040 0.608; O -0.550 -0.193 1.676; N -0.509 0.072 -0.985; C -1.789 -0.423 1.060; C -1.022 1.444 -1.196; C 0.004 -0.471 -2.259; C -1.572 -0.808 -0.412; C 1.735 1.802 0.677; C 1.984 -1.548 0.303; H -2.442 0.474 1.128; H -2.340 -1.247 1.554; H -1.859 1.435 -1.918; H -0.214 2.078 -1.581; H -1.369 1.863 -0.243; H 0.396 -1.483 -2.093; H 0.819 0.169 -2.625; H -0.795 -0.506 -3.022; H -1.190 -1.840 -0.468; H -2.498 -0.739 -1.016; H 2.279 2.033 -0.257; H 2.492 1.823 1.480; H 1.045 2.640 0.872; H 1.414 -2.472 0.102; H 2.594 -1.755 1.201; H 2.698 -1.413 -0.528"}}}, "run_times": ["r²SCAN single point on a molecule, to choose its spin, in VASP, 2 runs (25 to 50 atoms): 48 to 62 s each on 16 vCPUs (AMD EPYC, Intel Xeon).", "rev-vdW-DF2 relaxation of a crystal and its cell in VASP (200 atoms): 2,019 s on 16 vCPUs (AMD EPYC).", "rev-vdW-DF2 force constants of a crystal by finite differences in VASP, 15 runs (400 atoms): 2,018 to 5,008 s each on 32 vCPUs (AMD EPYC, Intel Xeon).", "phonons and free energies from the force constants, in Phonopy (200 atoms): 8 s on 4 vCPUs (AMD EPYC).", "single points on a crystal, up to r²SCAN+rVV10, in VASP (200 atoms): 762 s on 16 vCPUs (AMD EPYC).", "single points on a crystal, up to PBE0, in VASP (200 atoms): 3,187 s on 16 vCPUs (AMD EPYC).", "rev-vdW-DF2 single point on a molecule in its crystal's shape, in VASP (50 atoms): 89 s on 16 vCPUs (AMD EPYC).", "a search of a molecule's shapes, with the learned potential OrbMol-v2, 3 runs (25 to 50 atoms): 45 to 50 s each on 8 vCPUs (AMD EPYC, Intel Xeon).", "rev-vdW-DF2 relaxation of a molecule in VASP, 4 runs (25 to 50 atoms): 207 to 1,468 s each on 16 vCPUs (AMD EPYC).", "rev-vdW-DF2 force constants of a molecule by finite differences in VASP, 7 runs (25 to 50 atoms): 1,189 to 2,604 s each on 16 vCPUs (AMD EPYC, Intel Xeon).", "single points on a molecule, up to r²SCAN+rVV10, in VASP, 2 runs (25 to 50 atoms): 150 to 396 s each on 16 vCPUs (AMD EPYC, Intel Xeon).", "single points on a molecule, up to PBE0, in VASP, 2 runs (25 to 50 atoms): 84 to 209 s each on 16 vCPUs (AMD EPYC, Intel Xeon)."]}